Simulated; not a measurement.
{"formula": "La6Ni2Ir", "space_group": "P2_1/c", "property": "plasma frequency and Fermi velocity", "method": {"name": "r²SCAN", "program": "The DFT code and BoltzTraP2 26.3.1", "known_error": "In our tests on 28 metals, its plasma frequencies missed the measured ones by 13% in the median and were mostly too high, most of all in the magnets Fe and FeSn, at 1.7 and 2.6 times the measured."}, "notes": ["BoltzTraP2 interpolated the bands from 6072 irreducible k-points. The sums over the Fermi surface are at 300 K, without spin–orbit coupling. The plasma frequency is Drude's, unscreened. All electrons are taken to have one mean free path λ, which isn't calculated. Correlations that make electrons heavier are left out."], "structure": {"cell": {"a": 6.896, "b": 7.326, "c": 12.421, "beta": 120}, "sites": [["La", "4e", 0.0798, 0.071, 0.2471], ["La", "4e", 0.2728, 0.6783, 0.0908], ["La", "4e", 0.4017, 0.1812, 0.0727], ["Ni", "4e", 0.3293, 0.1058, 0.7839], ["Ir", "2a", 0, 0, 0]], "relaxed_in": "r²SCAN", "starting_structure": "a calculated one from the Alexandria database"}, "values": {"plasma_frequency_eV": 1.85, "rms_fermi_velocity_1e5_m_per_s": 2.09, "resistivity_times_mean_free_path_1e-16_ohm_m2": 32.8, "lowest_plasma_frequency_eV": 1.68, "highest_plasma_frequency_eV": 2.0, "resistivity_times_mean_free_path_along_best_axis_1e-16_ohm_m2": 28.2, "resistivity_times_mean_free_path_along_worst_axis_1e-16_ohm_m2": 39.3}, "ground_state": {"method": "r²SCAN", "program": "dft", "energy_above_hull_meV_per_atom": 50, "magnetic_order": "none"}, "notes_on_the_results": {"notes": ["The plasma frequency is 2.00 eV along b, 1.85 at 6° from c and 1.68 at 6° from the normal to the bc plane, with a root mean square of 1.85. On their own k-mesh, these sums have 0.90 states per eV and atom at the Fermi level.", "The resistivity times λ is 28.2 × 10⁻¹⁶ Ω m² along b, 32.8 at 8° from c and 39.3 at 8° from the normal to the bc plane, with a harmonic mean of 32.8."]}, "run_times": {"this_property": ["r²SCAN single point with band energies, 21 runs (18 atoms, 90 k-points): from 58 s (bands at 123 k-points) to 3.7 min (bands at 740 k-points) on 16 vCPUs, summing to 46 min.", "BoltzTraP2, band interpolation and Boltzmann transport, 5 runs (18 atoms): from 3 s (12 bands, 45 irreducible k-points) to 24 s (14 bands, 2,219 irreducible k-points) on 4 vCPUs, summing to 38 s.", "BoltzTraP2, band interpolation and Boltzmann transport (18 atoms, 14 bands, 6,072 irreducible k-points): 96 s on 32 vCPUs (AMD EPYC).", "Together these used 13 vCPU-hours."]}}